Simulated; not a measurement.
{"material": "amorphous P₀.₉Ti₀.₁O₂.₄₅ on Ge₇Sn", "family": "amorphous insulators on silicon, germanium and other cubic channels", "design": {"channel": "Ge7Sn", "host": "P", "guest": "Ti", "share": 0.1, "nitrogen": 0}, "what": "one periodic stack of amorphous P₀.₉Ti₀.₁O₂.₄₅ and Ge₇Sn(001), with two interfaces", "formula": "Sn12Ti4Ge76O114P36", "method": "A stack is periodic, with two abrupt interfaces on Ge₇Sn(001), and has no native oxide, interlayer, hydrogen or fixed charge. The insulator has just enough extra anions to take the electrons of the faces' cut bonds. The channel is an unstrained, ordered cell of eight atoms, and not a random alloy. The insulator was melted and quenched between the faces by the learned potential PET-MAD, with every mass set to 25 u, under restraints that keep the channel whole, its back bonds free of anions, the anions apart and the film unpolarised. Then r²SCAN relaxed it for up to about eight steps at one k-point, with the channel's inner planes held, and lined up the two sides by the potentials at their atoms. The insulator's edges are medians over 6 cells of the glass alone, which PET-MAD quenched and r²SCAN relaxed. They are from PBE0 with 1/ε∞ of exact exchange, in one snapshot of PET-MAD's zero-point and 300 K vibrations. The channel's edges are HSE06's at r²SCAN's lattice, with the valence edge raised as spin–orbit coupling raises r²SCAN's. The code is our DFT code, but for the channel's lattice and spin–orbit shift and the glass's ε∞, which are VASP's.", "check_against_measurements": {"summary": "This method failed its check, against internal photoemission from one group on 12 channels and photoemission from seven groups on silicon. Between channels, a change in the insulator's conduction edge over the channel's valence edge was 0.68 eV off (root mean square), where 0.5 was allowed and predicting no change gives 0.70. A change of insulator was 0.69 eV off for electrons, against 0.64, and 0.87 for holes, against 0.92. Without silica, both were about twice as far off as predicting no change. Against internal photoemission, the conduction edges of insulators other than silica lay 0.5 eV too low on silicon, on average, and 0.5 eV too high on germanium. Barriers for holes were 0.7 eV too high on average, and Al₂O₃'s and HfO₂'s on silicon 0.9 to 2.3 eV too high. Nine of the alloy channels weren't compared, SiGe among them. The channel's gap, which the barrier for electrons subtracts, is unchecked, as are the density, the permittivity and the bonds.", "properties": {}}, "caveats": ["The potential feels no long-range field, and it sets where the ions near the interface end up, and so the interface's dipole. Melting eight pairs again in r²SCAN moved their mean barriers by up to 0.7 eV, and the standard errors leave that out.", "A stack has a gap if r²SCAN gives it over 0.3 eV at its one k-point. The others are averaged in, and the mean is unsound if they are the majority.", "By our own rule, a cell is partly crystallised if its cations' strongest Bragg peak is over half a perfect crystal's. Glassy ones have 0.15 to 0.4 of it, and some lie between.", "The hybrid's gaps of these glasses can miss those of real films by about 2 eV either way. Silica's is 9.9 eV against a measured 8.9 (Afanas'ev and Stesmans, 2000)."], "caution": "Some of these results are doubtful; see the notes after them.", "this_stack": {"electron_barrier_ev": null, "hole_barrier_ev": null, "r2scan_gap_at_one_k_point_ev": 0.078}, "mean_of_all_stacks": {"electron_barrier_ev": null, "hole_barrier_ev": null, "percent_with_a_gap": 40.0}, "partly_crystallised": false, "strongest_bragg_peak_of_the_cations": 0.222, "mean_atom_of_the_channel_faces": {"bonds_to_insulator_anions": 2.25, "bonds_to_insulator_cations": 0.0, "bonds_along_the_face": 0.0, "share_with_under_four_bonds": 0.062}, "largest_force_left_ev_angstrom": 1.01, "quench_ps": 14.4, "structure_from_learned_potential": {"lattice_angstrom": [[11.592, 0.0, 0.0], [0.0, 11.592, 0.0], [0.0, 0.0, 35.952]], "sites_fractional": [["Ge", 0.9815, 0.9466, 0.4117], ["Ge", 0.2663, 0.305, 0.3933], ["Ge", 0.9934, 0.4775, 0.3986], ["Ge", 0.277, 0.7678, 0.4052], ["Ge", 0.5658, 0.0193, 0.3977], ["Ge", 0.7678, 0.3078, 0.413], ["Ge", 0.4948, 0.4792, 0.4258], ["Ge", 0.7375, 0.782, 0.3949], ["Ge", 0.119, 0.3811, 0.3538], ["Sn", 0.373, 0.115, 0.3755], ["Ge", 0.1287, 0.871, 0.3638], ["Sn", 0.3962, 0.6032, 0.3693], ["Ge", 0.6138, 0.39, 0.3671], ["Sn", 0.8543, 0.1192, 0.3793], ["Ge", 0.6247, 0.8842, 0.3498], ["Sn", 0.8676, 0.6274, 0.3646], ["Ge", 0.991, 0.2403, 0.3242], ["Ge", 0.249, 0.0006, 0.325], ["Ge", 0.0035, 0.7522, 0.3229], ["Ge", 0.252, 0.506, 0.3209], ["Ge", 0.5023, 0.2494, 0.326], ["Ge", 0.7607, 0.0085, 0.3201], ["Ge", 0.4964, 0.7485, 0.3211], ["Ge", 0.742, 0.495, 0.3227], ["Ge", 0.125, 0.125, 0.2835], ["Ge", 0.375, 0.375, 0.2835], ["Ge", 0.125, 0.625, 0.2835], ["Ge", 0.375, 0.875, 0.2835], ["Ge", 0.625, 0.125, 0.2835], ["Ge", 0.875, 0.375, 0.2835], ["Ge", 0.625, 0.625, 0.2835], ["Ge", 0.875, 0.875, 0.2835], ["Ge", 0.0041, 0.9959, 0.2445], ["Ge", 0.2459, 0.2541, 0.2445], ["Ge", 0.0041, 0.4959, 0.2445], ["Ge", 0.2459, 0.7541, 0.2445], ["Ge", 0.5041, 0.9959, 0.2445], ["Ge", 0.7459, 0.2541, 0.2445], ["Ge", 0.5041, 0.4959, 0.2445], ["Ge", 0.7459, 0.7541, 0.2445], ["Ge", 0.125, 0.375, 0.2029], ["Sn", 0.375, 0.125, 0.2029], ["Ge", 0.125, 0.875, 0.2029], ["Sn", 0.375, 0.625, 0.2029], ["Ge", 0.625, 0.375, 0.2029], ["Sn", 0.875, 0.125, 0.2029], ["Ge", 0.625, 0.875, 0.2029], ["Sn", 0.875, 0.625, 0.2029], ["Ge", 0.0041, 0.2541, 0.1612], ["Ge", 0.2459, 0.9959, 0.1612], ["Ge", 0.0041, 0.7541, 0.1612], ["Ge", 0.2459, 0.4959, 0.1612], ["Ge", 0.5041, 0.2541, 0.1612], ["Ge", 0.7459, 0.9959, 0.1612], ["Ge", 0.5041, 0.7541, 0.1612], ["Ge", 0.7459, 0.4959, 0.1612], ["Ge", 0.125, 0.125, 0.1222], ["Ge", 0.375, 0.375, 0.1222], ["Ge", 0.125, 0.625, 0.1222], ["Ge", 0.375, 0.875, 0.1222], ["Ge", 0.625, 0.125, 0.1222], ["Ge", 0.875, 0.375, 0.1222], ["Ge", 0.625, 0.625, 0.1222], ["Ge", 0.875, 0.875, 0.1222], ["Ge", 0.0047, 0.995, 0.0791], ["Ge", 0.2432, 0.2518, 0.0839], ["Ge", 0.0057, 0.4897, 0.08], ["Ge", 0.2517, 0.7491, 0.0807], ["Ge", 0.4993, 0.9931, 0.0843], ["Ge", 0.7558, 0.2523, 0.0832], ["Ge", 0.504, 0.5029, 0.0833], ["Ge", 0.7479, 0.7518, 0.0822], ["Ge", 0.132, 0.3608, 0.0372], ["Sn", 0.3634, 0.1135, 0.0426], ["Ge", 0.1301, 0.8655, 0.0361], ["Sn", 0.4005, 0.6423, 0.0362], ["Ge", 0.6401, 0.3879, 0.0457], ["Sn", 0.8971, 0.1503, 0.0359], ["Ge", 0.6276, 0.8854, 0.0434], ["Sn", 0.8484, 0.5958, 0.0385], ["Ge", 0.0469, 0.235, 0.9758], ["Ge", 0.2298, 0.0135, 0.99], ["Ge", 0.9888, 0.7362, 0.0003], ["Ge", 0.3113, 0.4492, 0.0075], ["Ge", 0.5126, 0.253, 0.014], ["Ge", 0.7079, 0.0559, 0.0065], ["Ge", 0.5722, 0.7555, 0.987], ["Ge", 0.6975, 0.5144, 0.9773], ["O", 0.3851, 0.1347, 0.7859], ["O", 0.4901, 0.1246, 0.7237], ["O", 0.423, 0.8316, 0.4083], ["O", 0.3419, 0.3091, 0.6172], ["P", 0.3613, 0.1012, 0.8273], ["P", 0.6436, 0.0228, 0.7996], ["Ti", 0.1965, 0.2983, 0.827], ["O", 0.6766, 0.2415, 0.8517], ["P", 0.0958, 0.7822, 0.8691], ["O", 0.1229, 0.6164, 0.5555], ["O", 0.8909, 0.673, 0.4438], ["O", 0.0514, 0.8546, 0.9019], ["O", 0.3901, 0.0279, 0.5996], ["O", 0.5105, 0.5825, 0.8316], ["O", 0.5255, 0.3484, 0.5827], ["O", 0.9032, 0.3507, 0.6304], ["O", 0.4227, 0.4346, 0.9211], ["O", 0.7306, 0.6301, 0.8442], ["O", 0.6022, 0.4479, 0.8824], ["O", 0.3049, 0.0773, 0.4298], ["O", 0.1272, 0.1038, 0.9678], ["O", 0.2882, 0.2546, 0.552], ["P", 0.5379, 0.2864, 0.5418], ["P", 0.8044, 0.865, 0.9571], ["O", 0.7997, 0.1844, 0.6642], ["O", 0.4824, 0.5865, 0.6653], ["P", 0.9898, 0.6218, 0.4634], ["O", 0.5131, 0.3722, 0.6533], ["O", 0.5994, 0.1503, 0.7881], ["P", 0.8327, 0.3035, 0.6662], ["O", 0.6003, 0.1513, 0.9877], ["O", 0.904, 0.3628, 0.6999], ["O", 0.9709, 0.4478, 0.9828], ["O", 0.3541, 0.6422, 0.9137], ["O", 0.3919, 0.8694, 0.8914], ["O", 0.6296, 0.7492, 0.8949], ["O", 0.9074, 0.2256, 0.9463], ["O", 0.6207, 0.0008, 0.5995], ["O", 0.0161, 0.4222, 0.5511], ["O", 0.7404, 0.4097, 0.6698], ["O", 0.4907, 0.3097, 0.7633], ["P", 0.5481, 0.3871, 0.9153], ["O", 0.7735, 0.0299, 0.7863], ["P", 0.4771, 0.476, 0.6834], ["O", 0.4859, 0.8355, 0.9529], ["O", 0.903, 0.5457, 0.6626], ["O", 0.159, 0.8834, 0.5126], ["O", 0.9518, 0.5386, 0.4961], ["O", 0.8316, 0.5272, 0.5938], ["O", 0.318, 0.3613, 0.8334], ["O", 0.5299, 0.1623, 0.5427], ["P", 0.9473, 0.5277, 0.9512], ["O", 0.1252, 0.3101, 0.936], ["O", 0.8523, 0.3597, 0.5128], ["P", 0.6839, 0.7517, 0.8583], ["O", 0.6401, 0.027, 0.843], ["O", 0.532, 0.2592, 0.9091], ["O", 0.9814, 0.0872, 0.7731], ["P", 0.514, 0.0335, 0.6172], ["O", 0.8789, 0.2497, 0.8787], ["O", 0.0568, 0.345, 0.4865], ["O", 0.1336, 0.2394, 0.6035], ["O", 0.0057, 0.4836, 0.7562], ["O", 0.6205, 0.7432, 0.426], ["O", 0.7911, 0.5565, 0.7248], ["P", 0.1243, 0.8326, 0.4779], ["P", 0.7989, 0.281, 0.8444], ["O", 0.1353, 0.6636, 0.8718], ["O", 0.3577, 0.4256, 0.6973], ["P", 0.4904, 0.6974, 0.8113], ["O", 0.4494, 0.1449, 0.8538], ["O", 0.5765, 0.9384, 0.7794], ["O", 0.5236, 0.1796, 0.6266], ["P", 0.233, 0.2993, 0.5894], ["P", 0.2356, 0.4914, 0.7015], ["O", 0.6283, 0.4602, 0.7844], ["O", 0.4669, 0.6987, 0.7719], ["O", 0.0425, 0.5044, 0.6132], ["Ti", 0.596, 0.1297, 0.8825], ["O", 0.7808, 0.8373, 0.8496], ["P", 0.1182, 0.4312, 0.7509], ["P", 0.3362, 0.8593, 0.8527], ["O", 0.8349, 0.8936, 0.4086], ["O", 0.4083, 0.341, 0.9894], ["O", 0.7982, 0.4083, 0.8375], ["O", 0.7255, 0.7675, 0.971], ["O", 0.278, 0.0989, 0.6575], ["O", 0.2641, 0.5085, 0.9631], ["P", 0.4952, 0.1723, 0.7606], ["O", 0.4675, 0.7649, 0.4752], ["O", 0.2136, 0.5735, 0.6721], ["P", 0.3058, 0.3229, 0.5116], ["P", 0.3294, 0.992, 0.6428], ["O", 0.6252, 0.4006, 0.9499], ["O", 0.8168, 0.5362, 0.9413], ["O", 0.6984, 0.3065, 0.7384], ["P", 0.7307, 0.3795, 0.4927], ["O", 0.722, 0.284, 0.4619], ["O", 0.5563, 0.4594, 0.718], ["O", 0.5775, 0.6092, 0.9712], ["P", 0.9093, 0.4868, 0.6225], ["O", 0.2253, 0.5246, 0.7448], ["O", 0.069, 0.5512, 0.436], ["O", 0.1818, 0.2537, 0.431], ["O", 0.3764, 0.7495, 0.8342], ["P", 0.4753, 0.2974, 0.6204], ["O", 0.5896, 0.7789, 0.8264], ["P", 0.4332, 0.9304, 0.9294], ["O", 0.1558, 0.3364, 0.7777], ["Ti", 0.6512, 0.5, 0.8352], ["O", 0.8929, 0.393, 0.4233], ["O", 0.022, 0.888, 0.4552], ["O", 0.3565, 0.4094, 0.4139], ["O", 0.6789, 0.1192, 0.3993], ["O", 0.0724, 0.7036, 0.4843], ["O", 0.8312, 0.8495, 0.9168], ["O", 0.9342, 0.0513, 0.9065], ["O", 0.4718, 0.9862, 0.6557], ["P", 0.6057, 0.3808, 0.7515], ["O", 0.2064, 0.8657, 0.8544], ["P", 0.5155, 0.8183, 0.4421], ["O", 0.9151, 0.8634, 0.9815], ["O", 0.9998, 0.6506, 0.9559], ["O", 0.7342, 0.1342, 0.912], ["O", 0.2247, 0.4682, 0.8991], ["P", 0.8642, 0.1577, 0.9123], ["O", 0.7064, 0.4952, 0.4789], ["O", 0.4463, 0.353, 0.5169], ["O", 0.8534, 0.2189, 0.8104], ["O", 0.0069, 0.4815, 0.9134], ["P", 0.1008, 0.508, 0.5737], ["O", 0.3157, 0.2111, 0.4847], ["O", 0.7435, 0.9813, 0.9633], ["O", 0.5184, 0.0198, 0.9166], ["O", 0.3717, 0.9627, 0.8275], ["P", 0.832, 0.4826, 0.6956], ["O", 0.6543, 0.3396, 0.5272], ["O", 0.1474, 0.3865, 0.7083], ["P", 0.2255, 0.1494, 0.4558], ["P", 0.9778, 0.4113, 0.5093], ["O", 0.0025, 0.8146, 0.8401], ["O", 0.2149, 0.434, 0.5802], ["Ti", 0.9121, 0.9074, 0.8735], ["O", 0.0904, 0.3446, 0.8671], ["O", 0.9115, 0.0305, 0.8387], ["P", 0.8912, 0.0851, 0.8007], ["O", 0.2237, 0.8066, 0.4494], ["O", 0.2758, 0.8783, 0.6416], ["O", 0.2376, 0.1338, 0.8345], ["P", 0.1111, 0.3977, 0.9048], ["P", 0.3215, 0.5268, 0.9249], ["O", 0.1283, 0.0903, 0.4729], ["O", 0.3227, 0.9779, 0.947], ["O", 0.564, 0.9456, 0.4423]]}, "structure_after_r2scan": {"lattice_angstrom": [[11.592, 0.0, 0.0], [0.0, 11.592, 0.0], [0.0, 0.0, 35.952]], "sites_fractional": [["Ge", 0.0242, 0.9662, 0.4207], ["Ge", 0.2641, 0.3061, 0.3986], ["Ge", 0.9651, 0.4575, 0.3996], ["Ge", 0.2989, 0.7815, 0.4047], ["Ge", 0.5755, 0.0466, 0.3989], ["Ge", 0.7195, 0.306, 0.4155], ["Ge", 0.4787, 0.4895, 0.4264], ["Ge", 0.7581, 0.8079, 0.4034], ["Ge", 0.1161, 0.3809, 0.3575], ["Sn", 0.3822, 0.1348, 0.3714], ["Ge", 0.1437, 0.8848, 0.3659], ["Sn", 0.3949, 0.6132, 0.3669], ["Ge", 0.5971, 0.4053, 0.3651], ["Sn", 0.8717, 0.0949, 0.3793], ["Ge", 0.6361, 0.8916, 0.3547], ["Sn", 0.8656, 0.6363, 0.369], ["Ge", 0.9944, 0.2413, 0.3245], ["Ge", 0.2571, 0.0053, 0.324], ["Ge", 0.0105, 0.7559, 0.3261], ["Ge", 0.2502, 0.5059, 0.3223], ["Ge", 0.5072, 0.255, 0.3238], ["Ge", 0.7632, 0.0099, 0.3193], ["Ge", 0.5043, 0.7555, 0.3226], ["Ge", 0.7451, 0.5023, 0.3242], ["Ge", 0.125, 0.125, 0.2835], ["Ge", 0.375, 0.375, 0.2835], ["Ge", 0.125, 0.625, 0.2835], ["Ge", 0.375, 0.875, 0.2835], ["Ge", 0.625, 0.125, 0.2835], ["Ge", 0.875, 0.375, 0.2835], ["Ge", 0.625, 0.625, 0.2835], ["Ge", 0.875, 0.875, 0.2835], ["Ge", 0.0041, 0.9959, 0.2445], ["Ge", 0.2459, 0.2541, 0.2445], ["Ge", 0.0041, 0.4959, 0.2445], ["Ge", 0.2459, 0.7541, 0.2445], ["Ge", 0.5041, 0.9959, 0.2445], ["Ge", 0.7459, 0.2541, 0.2445], ["Ge", 0.5041, 0.4959, 0.2445], ["Ge", 0.7459, 0.7541, 0.2445], ["Ge", 0.125, 0.375, 0.2029], ["Sn", 0.375, 0.125, 0.2029], ["Ge", 0.125, 0.875, 0.2029], ["Sn", 0.375, 0.625, 0.2029], ["Ge", 0.625, 0.375, 0.2029], ["Sn", 0.875, 0.125, 0.2029], ["Ge", 0.625, 0.875, 0.2029], ["Sn", 0.875, 0.625, 0.2029], ["Ge", 0.0041, 0.2541, 0.1612], ["Ge", 0.2459, 0.9959, 0.1612], ["Ge", 0.0041, 0.7541, 0.1612], ["Ge", 0.2459, 0.4959, 0.1612], ["Ge", 0.5041, 0.2541, 0.1612], ["Ge", 0.7459, 0.9959, 0.1612], ["Ge", 0.5041, 0.7541, 0.1612], ["Ge", 0.7459, 0.4959, 0.1612], ["Ge", 0.125, 0.125, 0.1222], ["Ge", 0.375, 0.375, 0.1222], ["Ge", 0.125, 0.625, 0.1222], ["Ge", 0.375, 0.875, 0.1222], ["Ge", 0.625, 0.125, 0.1222], ["Ge", 0.875, 0.375, 0.1222], ["Ge", 0.625, 0.625, 0.1222], ["Ge", 0.875, 0.875, 0.1222], ["Ge", 0.0043, 0.9954, 0.0789], ["Ge", 0.2395, 0.2544, 0.0841], ["Ge", 0.0051, 0.4908, 0.0803], ["Ge", 0.2515, 0.7498, 0.081], ["Ge", 0.4991, 0.9916, 0.0851], ["Ge", 0.7569, 0.254, 0.0826], ["Ge", 0.5059, 0.504, 0.0829], ["Ge", 0.7478, 0.7536, 0.0832], ["Ge", 0.133, 0.3678, 0.0367], ["Sn", 0.3602, 0.1123, 0.0452], ["Ge", 0.1306, 0.8663, 0.0363], ["Sn", 0.4004, 0.6453, 0.0366], ["Ge", 0.6361, 0.3835, 0.0445], ["Sn", 0.8921, 0.1448, 0.0349], ["Ge", 0.6262, 0.8841, 0.0446], ["Sn", 0.8495, 0.6025, 0.0397], ["Ge", 0.0429, 0.2366, 0.9817], ["Ge", 0.2311, 0.0147, 0.9937], ["Ge", 0.9843, 0.7409, 0.0029], ["Ge", 0.3136, 0.4518, 0.01], ["Ge", 0.5063, 0.2485, 0.0168], ["Ge", 0.7024, 0.0533, 0.0085], ["Ge", 0.5679, 0.7542, 0.9909], ["Ge", 0.7003, 0.5033, 0.984], ["O", 0.3848, 0.1214, 0.7852], ["O", 0.4928, 0.1124, 0.7233], ["O", 0.4401, 0.8502, 0.4136], ["O", 0.3175, 0.2686, 0.621], ["P", 0.361, 0.0975, 0.8272], ["P", 0.6508, 0.0193, 0.8005], ["Ti", 0.1949, 0.2975, 0.8309], ["O", 0.6728, 0.2447, 0.8519], ["P", 0.0897, 0.785, 0.8726], ["O", 0.1303, 0.574, 0.5509], ["O", 0.8788, 0.6569, 0.451], ["O", 0.044, 0.861, 0.9044], ["O", 0.3527, 0.0065, 0.6082], ["O", 0.5001, 0.5812, 0.8333], ["O", 0.4954, 0.316, 0.5846], ["O", 0.8698, 0.3623, 0.6224], ["O", 0.4247, 0.4352, 0.9236], ["O", 0.7204, 0.6307, 0.8389], ["O", 0.6004, 0.4495, 0.8824], ["O", 0.2849, 0.0523, 0.4285], ["O", 0.1266, 0.1059, 0.9742], ["O", 0.2631, 0.2163, 0.5557], ["P", 0.517, 0.2513, 0.544], ["P", 0.7983, 0.8667, 0.9592], ["O", 0.7719, 0.1945, 0.6571], ["O", 0.4552, 0.5595, 0.6623], ["P", 0.9778, 0.5966, 0.4673], ["O", 0.4885, 0.3425, 0.6553], ["O", 0.5984, 0.1424, 0.7879], ["P", 0.8066, 0.3132, 0.6588], ["O", 0.5955, 0.1487, 0.9903], ["O", 0.8845, 0.3692, 0.6917], ["O", 0.9823, 0.4498, 0.9868], ["O", 0.3593, 0.6423, 0.9148], ["O", 0.3787, 0.869, 0.895], ["O", 0.6426, 0.7238, 0.8984], ["O", 0.905, 0.2282, 0.9477], ["O", 0.5809, 0.958, 0.6039], ["O", 0.9999, 0.3913, 0.5533], ["O", 0.7145, 0.4182, 0.6656], ["O", 0.4846, 0.2978, 0.7629], ["P", 0.5498, 0.3886, 0.916], ["O", 0.7798, 0.0332, 0.7864], ["P", 0.4551, 0.4528, 0.6826], ["O", 0.4883, 0.8381, 0.9546], ["O", 0.8776, 0.5552, 0.6563], ["O", 0.1714, 0.8604, 0.5057], ["O", 0.9393, 0.5165, 0.5011], ["O", 0.8202, 0.5473, 0.5862], ["O", 0.3176, 0.3567, 0.8393], ["O", 0.5249, 0.1278, 0.5473], ["P", 0.9512, 0.5278, 0.9554], ["O", 0.1267, 0.3133, 0.9418], ["O", 0.8256, 0.3434, 0.5167], ["P", 0.6798, 0.7443, 0.8601], ["O", 0.6473, 0.0291, 0.8438], ["O", 0.5304, 0.2607, 0.9093], ["O", 0.9911, 0.0941, 0.7764], ["P", 0.4809, 0.0026, 0.6227], ["O", 0.8731, 0.2551, 0.88], ["O", 0.0242, 0.3123, 0.4881], ["O", 0.1088, 0.2032, 0.6081], ["O", 0.9821, 0.4529, 0.7579], ["O", 0.6398, 0.7807, 0.4355], ["O", 0.7793, 0.5587, 0.721], ["P", 0.1368, 0.7908, 0.4744], ["P", 0.7952, 0.2845, 0.8449], ["O", 0.1354, 0.6697, 0.8781], ["O", 0.3401, 0.4048, 0.7009], ["P", 0.4792, 0.6997, 0.8155], ["O", 0.4509, 0.1441, 0.8526], ["O", 0.59, 0.9267, 0.782], ["O", 0.5034, 0.1486, 0.6299], ["P", 0.2076, 0.2617, 0.5931], ["P", 0.2124, 0.46, 0.6994], ["O", 0.6118, 0.4561, 0.7835], ["O", 0.4602, 0.7084, 0.776], ["O", 0.0246, 0.5038, 0.6103], ["Ti", 0.5948, 0.1315, 0.8829], ["O", 0.7717, 0.8356, 0.8518], ["P", 0.1, 0.4155, 0.752], ["P", 0.3267, 0.8591, 0.8557], ["O", 0.8552, 0.9349, 0.4108], ["O", 0.4067, 0.342, 0.992], ["O", 0.7933, 0.4113, 0.8371], ["O", 0.7206, 0.7704, 0.9741], ["O", 0.2557, 0.08, 0.6694], ["O", 0.2706, 0.5157, 0.9657], ["P", 0.4946, 0.161, 0.7601], ["O", 0.4819, 0.816, 0.4831], ["O", 0.1897, 0.5222, 0.6654], ["P", 0.2773, 0.2792, 0.5141], ["P", 0.3004, 0.9732, 0.6525], ["O", 0.6265, 0.4022, 0.9502], ["O", 0.82, 0.5291, 0.9479], ["O", 0.6926, 0.3061, 0.7382], ["P", 0.703, 0.3699, 0.4977], ["O", 0.6903, 0.2806, 0.4652], ["O", 0.5397, 0.4474, 0.7166], ["O", 0.5838, 0.6037, 0.9805], ["P", 0.8885, 0.499, 0.6159], ["O", 0.1923, 0.5176, 0.7395], ["O", 0.0419, 0.5139, 0.4399], ["O", 0.1719, 0.2393, 0.4329], ["O", 0.3624, 0.746, 0.8381], ["P", 0.4512, 0.2647, 0.6227], ["O", 0.571, 0.7821, 0.8348], ["P", 0.4313, 0.9315, 0.9315], ["O", 0.1572, 0.343, 0.7822], ["Ti", 0.6416, 0.4984, 0.8336], ["O", 0.8688, 0.3476, 0.418], ["O", 0.04, 0.8382, 0.4477], ["O", 0.3501, 0.3991, 0.4255], ["O", 0.711, 0.1476, 0.4023], ["O", 0.0742, 0.6707, 0.4856], ["O", 0.8267, 0.8498, 0.9191], ["O", 0.926, 0.0537, 0.9077], ["O", 0.4428, 0.9603, 0.6623], ["P", 0.5949, 0.375, 0.7503], ["O", 0.197, 0.871, 0.8565], ["P", 0.5302, 0.8541, 0.448], ["O", 0.9091, 0.8665, 0.9838], ["O", 0.0004, 0.6523, 0.9593], ["O", 0.7292, 0.1401, 0.9133], ["O", 0.2252, 0.4684, 0.9028], ["P", 0.8599, 0.1627, 0.9137], ["O", 0.6818, 0.4889, 0.4872], ["O", 0.4194, 0.3016, 0.5177], ["O", 0.8537, 0.2199, 0.8121], ["O", 0.0094, 0.4815, 0.9174], ["P", 0.0903, 0.4784, 0.5729], ["O", 0.2725, 0.1611, 0.4892], ["O", 0.7385, 0.9838, 0.9646], ["O", 0.5143, 0.0188, 0.9159], ["O", 0.3695, 0.9591, 0.8303], ["P", 0.8115, 0.4891, 0.6896], ["O", 0.6266, 0.3201, 0.5309], ["O", 0.1315, 0.3541, 0.7118], ["P", 0.2047, 0.1231, 0.4518], ["P", 0.9542, 0.3856, 0.5117], ["O", 0.9935, 0.8073, 0.8438], ["O", 0.1931, 0.3966, 0.5854], ["Ti", 0.9035, 0.9082, 0.8752], ["O", 0.0928, 0.3394, 0.8722], ["O", 0.9114, 0.0296, 0.8398], ["P", 0.8955, 0.088, 0.8021], ["O", 0.2365, 0.7452, 0.4484], ["O", 0.2409, 0.8618, 0.6527], ["O", 0.2384, 0.1331, 0.8348], ["P", 0.1133, 0.3962, 0.9095], ["P", 0.325, 0.5283, 0.9269], ["O", 0.0891, 0.061, 0.4594], ["O", 0.3259, 0.9826, 0.9512], ["O", 0.573, 0.9847, 0.4447]]}, "definitions": "The barrier for holes is the channel's valence edge less the insulator's, and that for electrons is the insulator's conduction edge less the channel's. By our own rule, the glass's valence edge passes over one filled level for every 20 anions, which in oxides usually puts it 0.2 to 0.7 eV under the highest, and with nitrogen can put it further. Its conduction edge passes over up to as many empty levels that are spread over fewer than ten atoms.", "notes_on_the_results": {"caveats": ["The channel has next to no gap in this calculation, and any that the real one has would lower the barrier for electrons."], "why_null": "Most of this design's stacks have no gap, so charge can cross their interfaces and pin the line-up. The mean barriers are left null, as are those of each stack with no gap."}, "run_times": ["r²SCAN and HSE06 on the channel's crystal in our DFT code (8 atoms): 55 s on 16 vCPUs (Intel Xeon).", "melt, quench and vibrations of the glass with PET-MAD, 6 runs (107 atoms): 1,112 to 1,223 s each on 4 vCPUs (Intel Xeon).", "r²SCAN relaxation of the glass in our DFT code, 6 runs (107 atoms): 499 to 1,211 s each on 16 vCPUs (AMD EPYC, Intel Xeon).", "levels of the glass in our DFT code, once with HSE06 and twice with dielectric-dependent PBE0, 6 runs (107 atoms): 245 to 419 s each on 16 vCPUs (AMD EPYC, Intel Xeon).", "melt and quench of the insulator on the channel with PET-MAD, 10 runs (242 atoms): 540 to 1,627 s each on 16 vCPUs (AMD EPYC, Intel Xeon).", "r²SCAN relaxation of the stack in our DFT code, 10 runs (242 atoms): 403 to 957 s each on 16 vCPUs (AMD EPYC, Intel Xeon)."]}